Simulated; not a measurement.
{"formula": "Zn6Ga5Al", "space_group": "C2/m", "property": "electric field gradients and quadrupole couplings", "method": {"name": "r²SCAN", "program": "dft", "known_error": "In our tests on 74 crystals, 83 quadrupole couplings of various elements lay typically 10% from the measured ones, and within 25% four times in five, though small ones can be far off."}, "notes": ["The gradients are for atoms at rest. Vzz is the tensor's principal value of largest size. A coupling is the size of eQVzz/h, for the isotope's tabulated quadrupole moment Q (Stone, IAEA, INDC(NDS)-0833, 2021). A site's number counts its element's sites in the structure's order."], "structure": {"cell": {"a": 5.274, "b": 9.002, "c": 8.276, "beta": 102.46}, "sites": [["Zn", "4i", 0.257, 0, 0.7515], ["Zn", "8j", 0.2472, 0.3362, 0.7499], ["Ga", "2a", 0, 0, 0], ["Ga", "4g", 0, 0.3299, 0], ["Ga", "4h", 0, 0.1665, 0.5], ["Al", "2d", 0, 0.5, 0.5]], "relaxed_in": "r²SCAN", "starting_structure": "a calculated one from the Alexandria database"}, "values": {"sites": {"Zn1": {"Vzz_1e21_V_per_m2": -4.0, "asymmetry": 0.02, "isotope": "67Zn", "quadrupole_coupling_size_MHz": 11.8, "highest_NQR_line_MHz": 3.54}, "Zn2": {"Vzz_1e21_V_per_m2": -4.1, "asymmetry": 0.12, "isotope": "67Zn", "quadrupole_coupling_size_MHz": 12.1, "highest_NQR_line_MHz": 3.62}, "Ga1": {"Vzz_1e21_V_per_m2": -6.69, "asymmetry": 0.11, "isotope": "69Ga", "quadrupole_coupling_size_MHz": 27.7, "highest_NQR_line_MHz": 13.9}, "Ga2": {"Vzz_1e21_V_per_m2": -6.7, "asymmetry": 0.05, "isotope": "69Ga", "quadrupole_coupling_size_MHz": 27.7, "highest_NQR_line_MHz": 13.8}, "Ga3": {"Vzz_1e21_V_per_m2": -5.6, "asymmetry": 0.07, "isotope": "69Ga", "quadrupole_coupling_size_MHz": 23.1, "highest_NQR_line_MHz": 11.6}, "Al": {"Vzz_1e21_V_per_m2": -2.46, "asymmetry": 0.08, "Vzz_axis": "at 39° to its shortest bond (to Zn)", "isotope": "27Al", "quadrupole_coupling_size_MHz": 8.73, "highest_NQR_line_MHz": 2.61}}}, "ground_state": {"method": "r²SCAN", "program": "dft", "energy_above_hull_meV_per_atom": 77, "magnetic_order": "none"}, "notes_on_the_results": {"notes": ["By Löwdin's projections, Al's p orbital along the axis of Vzz holds 1.15 electrons, and the two across it 0.74 each on average. These counts move charge from anions to cations, so they compare only between sites with like neighbours, and to about 0.03 electron. In our tests such counts followed large changes of a gradient, but not always those of about 10%.", "At Zn1, Zn2, Ga1, Ga2 and Ga3, a coarser mesh of k-points may change the gradient by up to a quarter, or by 0.04 × 10²¹ V/m² where it is small."]}, "run_times": {"this_property": ["r²SCAN single point with electric field gradients, 2 runs (12 atoms): 16 s (480 k-points) and 40 s (1,029 k-points) on 16 vCPUs (Intel Xeon).", "r²SCAN single point (12 atoms, 512 k-points): 23 s on 16 vCPUs (Intel Xeon).", "Together these used 21 vCPU-minutes."]}}